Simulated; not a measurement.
{"formula": "Pd(BF4)2", "space_group": "C2/m", "property": "band gap", "method": {"name": "HSE06, without phonons or spin–orbit coupling", "program": "dft", "known_error": "In our one test on a magnet of a 4d or 5d metal HSE06's gap was about 2 eV wider than the measured one, and in 44 magnetic insulators of 3d metals it missed by 0.7 eV on average."}, "notes": ["Whether the gap is direct is judged in the zone of the magnetic cell, which is twice as large as the crystal's primitive cell and folds its bands.", "Excitations within a partly filled d shell can absorb light far below this gap.", "The remaining notes are on the crystal's structure and ground state.", "r²SCAN+rVV10 can choose the wrong magnetic order, or give one to a crystal that really has none."], "caution": "The crystal's structure or ground state is in some doubt; see the notes after the results.", "structure": {"cell": {"a": 9.418, "b": 5.531, "c": 5.03, "beta": 104.73}, "sites": [["Pd", "2a", 0, 0, 0], ["B", "4i", 0.2017, 0, 0.6777], ["F", "4i", 0.1695, 0, 0.387], ["F", "4i", 0.3487, 0, 0.7835], ["F", "8j", 0.1312, 0.2022, 0.7657]], "relaxed_in": "r²SCAN+rVV10", "starting_structure": "a calculated one from the Alexandria database"}, "values": {"band_gap_eV": 4.23, "gap_type": "direct", "least_direct_gap_eV": 4.23}, "ground_state": {"method": "r²SCAN+rVV10", "program": "dft", "energy_above_hull_meV_per_atom": 7, "band_gap_eV": 2.38, "magnetic_order": "antiferromagnetic"}, "notes_on_the_results": {"notes": ["The remaining notes are on the crystal's structure and ground state.", "The crystal's relaxation moved far from the starting structure."]}, "run_times": {"this_property": ["HSE06 single point with band energies (22 atoms, 30 k-points, bands at 5 k-points, spin-polarised): 49 s on 16 vCPUs (AMD EPYC)."]}}